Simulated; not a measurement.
{"formula": "Ag3SeF", "space_group": "P2_1/c", "property": "band gap", "method": {"name": "HSE06, without phonons or spin–orbit coupling, but for the values that name the coupling", "program": "dft", "known_error": "In our tests on 80 compounds of Cu or Ag, HSE06 missed the measured gap by 0.35 eV on average, and was usually too narrow."}, "notes": ["HSE06's band edges were sought on its k-mesh, at points where the ground state's bands lie at or near their edges, and where its own levels pointed to a narrower gap. So a place that symmetry doesn't fix is usually taken from those bands, and is only rough.", "The change that spin–orbit coupling makes to the gap is from HSE06 made self-consistent with it.", "Coordinates of k are in the reciprocal axes of the conventional cell."], "values": {"band_gap_eV": 0.68, "gap_type": "indirect, but nearly direct", "valence_top_at": "Γ", "conduction_bottom_at": "near k = (0.02, 0, −0.18)", "least_direct_gap_eV": 0.7, "least_direct_gap_at": "near k = (0.02, 0, −0.18)", "band_gap_with_spin_orbit_eV": 0.67, "least_direct_gap_with_spin_orbit_eV": 0.69}, "structure": {"cell": {"a": 6.866, "b": 5.444, "c": 11.288, "beta": 114.41}, "sites": [["Ag", "4e", 0.0663, 0.0573, 0.2485], ["Ag", "4e", 0.1416, 0.2074, 0.9926], ["Ag", "4e", 0.3929, 0.0148, 0.8593], ["Se", "4e", 0.215, 0.7041, 0.96], ["F", "4e", 0.3778, 0.1918, 0.2144]], "relaxed_in": "r²SCAN", "starting_structure": "a calculated one from the Open Quantum Materials Database"}, "ground_state": {"method": "r²SCAN", "program": "dft", "energy_above_hull_meV_per_atom": 0, "band_gap_eV": 0.21, "magnetic_order": "none"}, "notes_on_the_results": {"notes": ["At their nearest, the two edges' k-points lie 0.11 Å⁻¹ apart."]}, "run_times": {"this_property": ["HSE06 single point with band energies, 6 runs (20 atoms): from 45 s (12 k-points, bands at 4 k-points) to 1.9 min (36 k-points, bands at 10 k-points) on 16 vCPUs, summing to 8.0 min.", "HSE06 single point, 2 runs (20 atoms): 73 s (12 k-points) and 3.8 min (36 k-points) on 16 vCPUs.", "r²SCAN+SOC single point with band energies (20 atoms, 36 k-points, with a search for the band edges over many further k-points): 44 s on 16 vCPUs (AMD EPYC).", "HSE06+SOC single point with band energies, 3 runs (20 atoms, 12 k-points): from 4.4 min (bands at 2 k-points) to 6.2 min (bands at 10 k-points) on 32 vCPUs, summing to 16 min.", "Together these used 12 vCPU-hours."]}}